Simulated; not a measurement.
{"formula": "SrTiO3", "space_group": "R-3c", "property": "point defect", "of": {"defect": "La on Sr's site"}, "method": {"name": "HSE06 supercell at one k-point, with the atoms held where r²SCAN left them after a search in PBEsol, and corrected for its size", "program": "VASP 6.6.1, with our DFT code for the band gap and the permittivities, and pydefect 0.10.1 for the correction", "known_error": "Twenty donors' levels were 0.13 eV from measured ones on average, but the eight deeper than 0.1 eV were 0.3 off and the worst 1.2."}, "notes": ["Charges from +1 to −1 were calculated, in a supercell of 60 atoms whose images lie 9.6 Å apart. There, at one mean-value k-point, away from Γ, VASP relaxed ten defect structures with PBEsol, and then, with r²SCAN, the best at each charge that the defect held. A relaxation stops, often at its first step in the second functional, once it is predicted to gain under 4 meV more in the first or 8 meV in the second, and that gain is counted. One that runs out of steps may have up to 50 meV left. The size correction (after Kumagai and Oba) uses a static permittivity taken as over 200. In our DFT code's perturbation theory with r²SCAN a polar vibration is imaginary, at 92i cm⁻¹, so the crystal has no static permittivity of its own, and that vibration is taken as real and very soft.", "Only the nearest neighbours are listed, so longer bonds may be left out.", "A shallow level's depth isn't the hybrid's own, since the model takes its mass and permittivity from the study in r²SCAN. In such a compound of Ti, HSE06's gap may be too wide as well as too narrow, and the levels' depths err with it.", "The remaining notes are on the crystal's structure and ground state.", "The gap in r²SCAN is typically 20 to 30% too narrow, by our tests."], "caution": "Some of these results are doubtful; see the notes after them.", "structure": {"cell": {"a": 5.526, "c": 13.518}, "sites": [["Sr", "6a", 0, 0, 0.25], ["Ti", "6b", 0, 0, 0], ["O", "18e", 0.4815, 0, 0.25]], "relaxed_in": "r²SCAN", "starting_structure": "a calculated one from the Open Quantum Materials Database"}, "values": {"host_band_gap_eV": 3.4, "stable_charges": [1, 0], "transition_levels": [{"charges": "+1/0", "above_valence_band_eV": 3.4, "below_conduction_band_eV": 0.0, "kind": "shallow donor"}]}, "ground_state": {"method": "r²SCAN", "program": "our DFT code", "energy_above_hull_meV_per_atom": 0, "magnetic_order": "none"}, "notes_on_the_results": {"notes": ["By its imaginary polar vibration the perfect crystal would distort at 0 K, and these numbers are for the undistorted form.", "VASP then ran HSE06 on two of the defect's structures and on the perfect cell, with the atoms held. Those are the states that were stable in r²SCAN or might become so, with any other spin that lay lowest in PBEsol but that neither of the two could hold, and the hybrid hasn't tested any other charge. The valence-band top is the perfect cell's highest level, moved by r²SCAN's step from its k-point to the true top, and the gap of 3.4 eV is HSE06's by our DFT code.", "As the Fermi level rises through the gap, the defect's charge goes from +1 to 0. (+1/0) is shallow: no deeper state of its electron was found, and a hydrogen-like model with a calculated band mass of 0.86 free-electron masses binds it by under 0.01 eV. No negative state was found to be stable in the gap.", "Counting from the valence-band top, the study from r²SCAN's energies, in the same gap, has (+1/0) shallow, under 0.01 eV from the conduction-band bottom by a hydrogen-like model.", "At a charge of +1, it has 12 O at 2.55 to 2.87 Å, where Sr had 12 O at 2.66 to 2.87 Å.", "In HSE06 some of the charge is in a band at a charge of 0, so that state is left out.", "Where La has a partly filled d or f shell, its levels are less sure, since its structures and spins come from semilocal functionals, and a hybrid too can misplace such a shell. At a charge of −1 the extra electrons spread widely from each of the search's usual starting structures that settled in PBEsol, whose conduction band lies too low. So four distorted starting structures were relaxed again at a k-point where that band lies 0.13 eV higher. None gave a settled structure with those electrons localised in the gap. A DX centre isn't ruled out.", "These further numbers aren't settled. A state at a charge of 0 isn't counted, since some of the charge is in a band. If it is counted, then by HSE06's own states, at +1 and 0, (+1/0) lies 0.17 eV inside the conduction band. The energy of so spread an electron depends on the cell. At its one k-point, the perfect crystal's lowest empty level lies 0.35 eV above the conduction-band bottom, and the electron gains up to 0.18 eV by exchange with itself."]}, "run_times": {"this_property": ["Our DFT code, r²SCAN single point, 2 runs (10 atoms): 6 s (4×4×4 k-mesh) and 6 s (7×7×7 k-mesh) on 4 vCPUs (AMD EPYC).", "Our DFT code, HSE06 single point (10 atoms, 4×4×4 k-mesh): 10 s on 16 vCPUs (AMD EPYC).", "Our DFT code, r²SCAN single point with band energies (10 atoms, 243 k-points, bands at 4 k-points): 7 s on 4 vCPUs (AMD EPYC).", "Our DFT code, r²SCAN DFPT Γ-point phonons, permittivity and Born charges with their ground state (10 atoms, 5×5×5 k-mesh, further k-points of its own for the field's response): 19 s on 16 vCPUs (AMD EPYC).", "pydefect, finite-size charge corrections, 11 runs: 2 to 3 s each on 4 vCPUs, summing to 24 s.", "Its runs, timed or not, include those on the perfect crystal, and the semilocal search for the defect's structures."]}}